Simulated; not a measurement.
{"formula": "GeSb2Te4", "space_group": "R3m", "property": "point defect", "of": {"defect": "N on Te's site", "site": ["Te", "3a", 0, 0, 0.4379]}, "method": {"name": "r²SCAN+rVV10 supercell at one k-point, searched from several starting structures in PBEsol, corrected for its size, and set against HSE06's band edges", "program": "VASP 6.6.1, with our DFT code for the band edges and the permittivity, and pydefect 0.10.1 for the correction", "known_error": "Twenty-four acceptors' levels were 0.26 eV from measured ones on average, and mostly too deep; formation energies were 0.5 eV off for Schottky and Frenkel pairs, nearly all in halides, and a like calculation of neutral oxygen vacancies was 0.8 eV off."}, "notes": ["N₂ is taken as no richer than at 1000 K and 1 bar, and all else is at 0 K.", "Only the nearest neighbours are listed, so longer bonds may be left out.", "The remaining notes are on the crystal's structure and ground state.", "Without spin–orbit coupling, a narrow gap in r²SCAN+rVV10 of a compound of Sb, Te, Hg or Tl can be too wide as well as too narrow.", "With spin–orbit coupling a gap in r²SCAN+rVV10 is usually too narrow, so it needn't be nearer the real one than the gap without."], "caution": "Some of these results are doubtful; see the notes after them.", "structure": {"cell": {"a": 4.243, "c": 41.948}, "sites": [["Ge", "3a", 0, 0, 0], ["Sb", "3a", 0, 0, 0.1452], ["Sb", "3a", 0, 0, 0.5739], ["Te", "3a", 0, 0, 0.2821], ["Te", "3a", 0, 0, 0.4379], ["Te", "3a", 0, 0, 0.7], ["Te", "3a", 0, 0, 0.8603]], "relaxed_in": "r²SCAN+rVV10", "starting_structure": "a calculated one from the Materials Project"}, "values": {"host_band_gap_eV": 0.4, "stable_charges": [0, -1], "transition_levels": [{"charges": "0/-1", "above_valence_band_eV": 0.0, "below_conduction_band_eV": 0.4, "kind": "shallow acceptor"}], "formation_energy_with_fermi_level_at_valence_band_top_eV": {"0": 2.71, "-1": 2.71}, "formation_energy_with_fermi_level_in_mid_gap_eV": 2.51, "growth_for_these_energies": {"favours_the_defect": "most", "chemical_potentials_from_elements_at_0_K_eV": {"N": -1.03, "Te": -0.14}, "in_equilibrium_with": ["the phases into which the crystal would decompose, in its place", "elemental Ge", "N₂ gas at 1000 K and 1 bar", "solid GeSbTe₃ (structure by analogy)", "solid GeSb₆Te₁₀ (structure by analogy)"]}}, "ground_state": {"method": "r²SCAN+rVV10", "program": "our DFT code", "energy_above_hull_meV_per_atom": 15, "magnetic_order": "none"}, "notes_on_the_results": {"notes": ["Charges from +1 to −1 were calculated, in a supercell of 49 atoms whose images lie 11.2 Å apart. There, at one mean-value k-point, away from Γ, VASP relaxed ten defect structures with PBEsol, and then, with r²SCAN+rVV10, the best at each charge that the defect held. A relaxation stops, often at its first step in the second functional, once it is predicted to gain under 4 meV more in the first or 8 meV in the second, and that gain is counted. One that runs out of steps may have up to 50 meV left. The size correction (after Kumagai and Oba) uses a static permittivity of 34 to 156 by axis, from our DFT code's perturbation theory with r²SCAN. That functional gives this crystal a direct gap of only 0.25 eV, so the permittivity is a rough one, from a coarse k-mesh that avoids the points of high symmetry. Of three sites it is on the one that is lowest at a charge of −1, by 0.02 and 0.09 eV in PBEsol. Its other charges were started only there, and on another site its levels may differ. Of the four sites that Te has, only three were calculated.", "Aligned by the mean electrostatic potential, HSE06's valence-band top lies 0.05 eV below r²SCAN+rVV10's, and its conduction-band bottom 0.07 eV above r²SCAN+rVV10's, whose gap is 0.28 eV with the supercell's settings. Spin–orbit coupling is left out, and may narrow that gap by up to a few tenths of an eV. Unless it is said below, a deep level stays put while those edges move, so its depth changes by that edge's shift.", "The level (0/−1) is shallow: no deeper state of its hole was found by a search that began in PBEsol, and a hydrogen-like model with a calculated band mass of 0.24 free-electron masses binds it by under 0.01 eV.", "At a charge of −1, it has 3 Sb at 2.14 Å, where Te had 3 Sb at 2.99 Å, and lies 1.1 Å off the site.", "These energies put the crystal 15 meV per atom above its competing phases of other formulas, which is within the functional's error, so it is taken as level with them, which narrows the chemical potentials' range or fixes them.", "With the Fermi level at the valence-band top, the formation energy is 3.31 eV at a charge of +1. By these runs that charge is never stable, and in a larger cell the defect may not keep it.", "The remaining notes are on the crystal's structure and ground state.", "Another structure of this formula, one from Alexandria in space group R-3m, lies 7 meV per atom below the crystal."]}, "run_times": {"this_property": ["Our DFT code, r²SCAN single point, 2 runs (7 atoms): 5 s (49 k-points) and 8 s (196 k-points) on 4 vCPUs (AMD EPYC 9R45).", "Our DFT code, r²SCAN single point with band energies, 4 runs (7 atoms): from 6 s (121 k-points, bands at 3 k-points) to 14 s (121 k-points, bands at 88 k-points) on 4 vCPUs, summing to 39 s.", "Our DFT code, HSE06 single point with band energies, 2 runs (7 atoms, 100 k-points, bands at 3 k-points): 74 to 80 s each on 16 vCPUs (AMD EPYC).", "Our DFT code, r²SCAN DFPT permittivity and Born charges with their ground state (7 atoms, 49 k-points): 4.8 min on 4 vCPUs (Intel Xeon 6975P-C).", "Our DFT code, r²SCAN DFPT Γ-point phonons with their ground state (7 atoms, 49 k-points): 14 min on 4 vCPUs (AMD EPYC 9R45).", "pydefect, finite-size charge corrections, 10 runs: 2 to 3 s each on 4 vCPUs, summing to 21 s.", "Its runs, timed or not, include those on the perfect crystal, and any on an element, but not those behind its hull of competing phases."]}}